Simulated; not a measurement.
{"step": "CH3CH2CH2CH3* → CH3CH2CH2CH2* + H*", "face": "CoSi₂(111)", "about": "Part of a network of reactions for the thermal atomic layer deposition of CoSi2 on itself. The slab was cut from the crystal at rev-vdW-DF2's lattice (a = 5.349 Å), and is 10.7 Å thick, with its lowest 50% of atoms held and Si outermost. In rev-vdW-DF2 it had the lowest surface energy of 18 endings of 9 low-index faces that aren't polar, each in its smallest cell, at chemical potentials midway between those of the film's equilibria with its two neighbouring solids. In rev-vdW-DF2's tests of this slab with Cl, CO and an adatom, a finer k-mesh than the energies' moved an energy of adsorption by up to 0.02 eV (1.6%), a wider cell (where the site was the same) by 0.01 eV (1.2%), and more held layers by 0.09 eV (7.5%), where the percentages are of those energies' mean size.", "method": "Plane-wave PAW DFT in our DFT code. rev-vdW-DF2 made the structures and vibrations, from starts that learned potentials proposed, and r²SCAN+rVV10, optB88-vdW and RPBE are single points on those structures. optB88-vdW is close kin to rev-vdW-DF2, so their agreement shows little, and RPBE has no dispersion, so it binds large fragments too weakly. A star marks what is adsorbed. Each fragment is alone in its cell on a clean face, where a film that grows is crowded and rough. Energies are electronic, with no zero-point energy unless they say so. The slab is Co36Si72, with its lowest 54 atoms held, in a cell of 1.12 nm² by 30 Å, with a dipole correction. Its k-mesh is 2×2 shifted for structures and 3×3 shifted for energies, which are extrapolated from a Gaussian smearing of 0.2 eV. Each energy had a search for lower electronic states. rev-vdW-DF2's also tested for a magnet, and the other methods have spin only where it found one. Wavenumbers are with the slab held still, so by the reduced mass the stretch of a bond to one of its atoms is too low, by up to about half where that atom is much the lighter. Reactants and products are each at their lowest found, and apart, from runs that aren't among those timed here. Free molecules and solids were relaxed in rev-vdW-DF2 too, in cells and meshes of their own, and each method has one cutoff for them and the slab. Atoms count as bonded within 1.22 times the sum of their covalent radii plus 0.1 Å, and hollows of different stacking aren't told apart.", "search": "The learned potential PET-MAD began 18 scans and 40 guesses with the bonds half made, and refined the lowest, which it also tried at 24 other places. Another learned potential climbed from 32 copies of the lowest tops. DFT tried 4 of the lowest paths, and a lower one may exist. Moves between sites and conformers are taken to be faster than the step. One calculator jumped between all these structures, which is the likely cause of any warning on its trajectory's energy.", "known_errors": ["Against 15 barriers of small molecules on Ru, Rh, Ir and NiAl, derived from measurements (three are those of functionals that match molecular beams, one of them RPBE), the mean absolute error was 0.41 eV (46% of the mean size) in rev-vdW-DF2, 0.50 (55%) in r²SCAN+rVV10, 0.35 (39%) in optB88-vdW and 0.16 (18%) in RPBE. On average rev-vdW-DF2 put the 7 from the gas 0.56 eV (77%) too low, the 5 splittings on the surface 0.29 eV (31%) too low and the 3 recombinations 0.28 eV (22%) too high. In rev-vdW-DF2, 29 differences between them of over 0.2 eV (0.87 on average) were 58% off, and 86% had the right sign. So rev-vdW-DF2 missed our pass mark (0.2 eV and 25%, with differences under 50% off and 85% right in sign). RPBE met it. Trends between faces are barely tested. No measured case had a halogen, a precursor or a large ligand, or was on Mo or a silicide.", "A random 162 steps were searched again on PET-MAD alone, about three times as hard and from another seed. In rev-vdW-DF2 its top was over 0.1 eV lower (about 14% of a typical barrier) in 24, and that much higher in 11. Only 10 of the lower ones were converged saddles that lead to the products, and those were at most 0.5 eV lower.", "As a test of the program alone, VASP made r²SCAN+rVV10 single points on the same structures for 1099 steps of smaller fragments without spin. Its barriers differed from our DFT code's by a mean 0.004 eV (0.6% of their mean size), and by at most 0.03."], "outcome": "The top is a saddle that was converged on DFT's forces, with a negative curvature along its mode. DFT relaxations from its two sides gave the structures before and after it. Those could stop at 0.05 eV/Å, so either may be a shelf and no true minimum.", "top_above_the_reactants_eV": {"rev-vdW-DF2": 1.27, "r²SCAN+rVV10": 1.14, "optB88-vdW": 1.4, "RPBE": 1.52, "range": "0.38 eV, 29% of their mean size (0.26 eV without RPBE)"}, "top_above_the_free_molecule_eV": {"rev-vdW-DF2": 0.91, "r²SCAN+rVV10": 0.77, "optB88-vdW": 0.94, "RPBE": 1.71, "range": "0.94 eV, 87% of their mean size (0.17 eV without RPBE)", "signs": "agree"}, "reaction_energy_eV": {"rev-vdW-DF2": -0.04, "r²SCAN+rVV10": -0.28, "optB88-vdW": 0.04, "RPBE": 0.1, "range": "0.38 eV, 330% of their mean size (0.32 eV without RPBE)", "signs": "differ"}, "rates": {"about": "By transition-state theory, at kT/h over the highest in free energy of the top and the two sides, with no tunnelling, diffusion or count of equivalent paths. Where two fragments meet, a constant is per site, and is to be multiplied by both coverages. The adsorbate's atoms vibrate harmonically on a rigid slab, with imaginary modes and those under 50 cm⁻¹ raised to that, which understates the entropy of what is loosely bound.", "°C": [200, 300, 400], "forward": {"rev-vdW-DF2_zero_point_change_to_the_top_eV": -0.15, "rev-vdW-DF2_prefactor_over_the_top_at_300_°C_per_s": "5.3e+11", "log10_rate_constant_per_s": {"rev-vdW-DF2": [-0.2, 1.9, 3.4], "r²SCAN+rVV10": [1.2, 3.0, 4.3], "optB88-vdW": [-1.6, 0.8, 2.4], "RPBE": [-2.9, -0.3, 1.5], "range": [4.1, 3.3, 2.8], "range_without_RPBE": [2.8, 2.2, 1.9]}}, "backward": {"rev-vdW-DF2_zero_point_change_to_the_top_eV": -0.04, "rev-vdW-DF2_prefactor_over_the_top_at_300_°C_per_s": "5.3e+12", "log10_rate_constant_per_s": {"rev-vdW-DF2": [-0.8, 1.6, 3.3], "r²SCAN+rVV10": [-1.9, 0.7, 2.5], "optB88-vdW": [-1.3, 1.2, 3.0], "RPBE": [-2.0, 0.6, 2.5], "range": [1.2, 1.0, 0.8], "range_without_RPBE": [1.1, 0.9, 0.8]}}, "from_the_gas": {"about": "Of an ideal gas that is trapped at every collision, and then either leaves or takes this step, on 15 sites a nm².", "collisions_per_site_and_s_at_10_Pa": [11000.0, 9600.0, 8900.0], "log10_chance_per_collision": {"rev-vdW-DF2": [-12.4, -10.8, -9.7], "r²SCAN+rVV10": [-11.0, -9.6, -8.6], "optB88-vdW": [-12.7, -11.1, -9.9], "RPBE": [-21.0, -17.9, -15.6], "range": [10.0, 8.3, 7.0], "range_without_RPBE": [1.7, 1.5, 1.3]}}}, "in_rev-vdW-DF2": {"apart": {"CH3CH2CH2CH3*": "no bond to the slab", "CH3CH2CH2CH2*": "C to 1 Si", "H*": "H to 1 Co and 1 Si"}, "along_the_path": {"before": {"eV_against_the_top_on_the_structures_mesh": -1.28, "parting_C11–H14_Å": 1.1, "bonded": "no bond to the slab"}, "top": {"eV_against_the_top_on_the_structures_mesh": 0.0, "parting_C11–H14_Å": 1.47, "bonded": "C to 1 Si; H to 1 Si"}, "after": {"eV_against_the_top_on_the_structures_mesh": -1.19, "parting_C11–H14_Å": 2.55, "bonded": "C to 1 Si; H to 1 Co"}}, "at_the_top": {"bonds_to_the_slab_Å": {"C11–Si(s)": [2.25], "H14–Si(s)": [1.69]}, "own_bonds_Å": {"C1–C5": 1.53, "C5–C8": 1.53, "C8–C11": 1.52}, "bader_charge_e": -0.28, "bader_charges_e": {"C1": 0.03, "C5": 0.05, "C8": 0.05, "C11": -0.28}, "work_function_eV": {"clean": 5.15, "with_it": 4.53}, "largest_move_of_a_slab_atom_Å": 0.06, "wavenumbers_cm-1": "1213i 32 56 88 100 126 179 238 266 326 428 648 706 777 841 887 987 1006 1038 1049 1110 1142 1218 1276 1279 1337 1366 1373 1418 1434 1446 1452 1510 2881 2910 2927 2933 2946 2954 2991 3006 3011", "structure_Å": "C1 0.00 0.00 3.90; H2 -1.03 0.23 4.22; H3 0.29 0.75 3.15; H4 0.66 0.13 4.77; C5 0.10 -1.41 3.32; H6 -0.23 -2.15 4.07; H7 -0.58 -1.51 2.46; C8 1.53 -1.75 2.87; H9 2.21 -1.74 3.74; H10 1.90 -0.96 2.20; C11 1.64 -3.10 2.18; H12 0.88 -3.85 2.46; H13 2.63 -3.56 2.30; H14 0.90 -2.70 0.98; Si(s) 2.12 -3.30 -0.01"}}, "notes": ["In RPBE the reactant lies above the free molecule at this structure, so that method's rates here mean little.", "No barrier was sought between the gas and its adsorbed state."], "run_times": ["a search for a fragment's poses with the learned potential PET-MAD (122 atoms): 774 s on 16 vCPUs (AMD EPYC).", "a search for a step's saddles with the learned potential PET-MAD (122 atoms): 1,331 s on 16 vCPUs (AMD EPYC).", "rev-vdW-DF2 search for a saddle and its ends in our DFT code, with the learned potential PET-MAD choosing the steps, 2 runs (122 atoms): 663 to 1,245 s each on 16 vCPUs (AMD EPYC, Intel Xeon).", "rev-vdW-DF2 relaxation of a slab in our DFT code (108 atoms): 32 s on 16 vCPUs (AMD EPYC).", "rev-vdW-DF2 single point on a slab in our DFT code, with a search for lower electronic states, 3 runs (108 to 122 atoms): 27 to 615 s each on 16 vCPUs (AMD EPYC, Intel Xeon).", "r²SCAN+rVV10 single point on a slab in our DFT code, with a search for lower electronic states, 2 runs (108 to 122 atoms): 159 to 170 s each on 16 vCPUs (AMD EPYC).", "optB88-vdW single point on a slab in our DFT code, with a search for lower electronic states, 2 runs (108 to 122 atoms): 43 to 153 s each on 16 vCPUs (AMD EPYC).", "RPBE single point on a slab in our DFT code, with a search for lower electronic states, 2 runs (108 to 122 atoms): 38 to 135 s each on 16 vCPUs (AMD EPYC, Intel Xeon).", "searches for saddles and their ends with a learned potential, and not DFT (122 atoms): 8 s on one shared H100.", "rev-vdW-DF2 force constants of an adsorbate by finite differences in our DFT code, 3 runs (122 atoms): 358 to 502 s each on 16 vCPUs (AMD EPYC)."]}